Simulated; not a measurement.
{"formula": "NiIrS4", "space_group": "P2_1/c", "property": "magnetic moments under pressure", "method": {"name": "r²SCAN, from cells of slightly less and more volume with the shape and atoms relaxed, at 0 K", "program": "dft", "known_error": "In our tests of r²SCAN on three strongly magnetic metals, the net moment's fall with pressure was within 12% of the measured one in two of them, but three times too small in YFe₂, and in 29 crystals whose d ln m/d ln V was 1 or more, another meta-GGA found no magnetic order in half, and typically differed by a factor of two in the rest."}, "notes": ["The values leave out spin–orbit coupling.", "The remaining notes are on the crystal's structure and ground state.", "r²SCAN can give a metal moments that are too large, or that the real one lacks, and can choose the wrong order."], "caution": "The crystal's structure or ground state is in some doubt; see the notes after the results.", "values": {"log_moment_slope_with_log_volume": 1.47, "hydrostatic_bulk_modulus_GPa": 120}, "structure": {"cell": {"a": 5.647, "b": 5.706, "c": 5.761, "beta": 88.29}, "sites": [["Ni", "2a", 0, 0, 0], ["Ir", "2d", 0.5, 0, 0.5], ["S", "4e", 0.1127, 0.1086, 0.396], ["S", "4e", 0.3742, 0.6283, 0.3695]], "relaxed_in": "r²SCAN", "starting_structure": "a calculated one from the Alexandria database"}, "ground_state": {"method": "r²SCAN", "program": "dft", "energy_above_hull_meV_per_atom": 73, "magnetic_order": "antiferromagnetic"}, "notes_on_the_results": {"notes": ["With 2% less and more volume (steps of 0.02 in ln V), and the shape and atoms relaxed, in the same magnetic order, the pressure changes by +2.50 and −2.30 GPa, which is a bulk modulus of 120 GPa. Each 1% of volume changes a by 0.27%, b by 0.33% and c by 0.41%, and the angles too.", "The integral of the spin density's size, which is 0.38 μB per atom, changes by −3.25% when squeezed and by +2.63% when stretched, so d ln m/d ln V is 1.47.", "The remaining notes are on the crystal's structure and ground state.", "The ground state's bands, in r²SCAN, touch or overlap only slightly, and that functional can close a real gap."]}, "run_times": {"this_property": ["r²SCAN relaxation in a fixed cell, 9 runs (24 atoms, 240 k-points, spin-polarised): from 1.8 min (3 steps) to 7.2 min (4 steps) on 16 vCPUs, summing to 30 min."]}}